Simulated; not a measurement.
{"material": "amorphous Mg₀.₆Hf₀.₄O₁.₄ on Si₃Ge", "family": "amorphous insulators on silicon, germanium and other cubic channels", "design": {"channel": "Si3Ge", "host": "Mg", "guest": "Hf", "share": 0.4, "nitrogen": 0}, "what": "one periodic stack of amorphous Mg₀.₆Hf₀.₄O₁.₄ and Si₃Ge(001), with two interfaces", "formula": "Hf22Mg33Ge24O93Si64", "method": "A stack is periodic, with two abrupt interfaces on Si₃Ge(001), and has no native oxide, interlayer, hydrogen or fixed charge. The insulator has just enough extra anions to take the electrons of the faces' cut bonds. The channel is an unstrained, ordered cell of eight atoms, and not a random alloy. The insulator was melted and quenched between the faces by the learned potential PET-MAD, with every mass set to 25 u, under restraints that keep the channel whole, its back bonds free of anions, the anions apart and the film unpolarised. Then r²SCAN relaxed it for up to about eight steps at one k-point, with the channel's inner planes held, and lined up the two sides by the potentials at their atoms. The insulator's edges are medians over 6 cells of the glass alone, which PET-MAD quenched and r²SCAN relaxed. They are from PBE0 with 1/ε∞ of exact exchange, in one snapshot of PET-MAD's zero-point and 300 K vibrations. The channel's edges are HSE06's at r²SCAN's lattice, with the valence edge raised as spin–orbit coupling raises r²SCAN's. The code is our DFT code, but for the channel's lattice and spin–orbit shift and the glass's ε∞, which are VASP's.", "check_against_measurements": {"summary": "This method failed its check, against internal photoemission from one group on 12 channels and photoemission from seven groups on silicon. Between channels, a change in the insulator's conduction edge over the channel's valence edge was 0.68 eV off (root mean square), where 0.5 was allowed and predicting no change gives 0.70. A change of insulator was 0.69 eV off for electrons, against 0.64, and 0.87 for holes, against 0.92. Without silica, both were about twice as far off as predicting no change. Against internal photoemission, the conduction edges of insulators other than silica lay 0.5 eV too low on silicon, on average, and 0.5 eV too high on germanium. Barriers for holes were 0.7 eV too high on average, and Al₂O₃'s and HfO₂'s on silicon 0.9 to 2.3 eV too high. Nine of the alloy channels weren't compared, SiGe among them. The channel's gap, which the barrier for electrons subtracts, is unchecked, as are the density, the permittivity and the bonds.", "properties": {}}, "caveats": ["The potential feels no long-range field, and it sets where the ions near the interface end up, and so the interface's dipole. Melting eight pairs again in r²SCAN moved their mean barriers by up to 0.7 eV, and the standard errors leave that out.", "A stack has a gap if r²SCAN gives it over 0.3 eV at its one k-point. The others are averaged in, and the mean is unsound if they are the majority.", "By our own rule, a cell is partly crystallised if its cations' strongest Bragg peak is over half a perfect crystal's. Glassy ones have 0.15 to 0.4 of it, and some lie between.", "The hybrid's gaps of these glasses can miss those of real films by about 2 eV either way. Silica's is 9.9 eV against a measured 8.9 (Afanas'ev and Stesmans, 2000)."], "against_photoemission": "This very pair wasn't compared. In the check's MgO on Si, the insulator's conduction edge over the channel's valence edge is 0.80 eV below one group's measured value, and the barrier for holes is 0.31 eV above what follows from that group's gap of the insulator. This design may miss by another amount.", "this_stack": {"electron_barrier_ev": 1.992, "hole_barrier_ev": 3.306, "r2scan_gap_at_one_k_point_ev": 1.111}, "mean_of_all_stacks": {"electron_barrier_ev": 2.168, "hole_barrier_ev": 3.132, "percent_with_a_gap": 100.0}, "partly_crystallised": false, "strongest_bragg_peak_of_the_cations": 0.196, "mean_atom_of_the_channel_faces": {"bonds_to_insulator_anions": 2.0, "bonds_to_insulator_cations": 0.188, "bonds_along_the_face": 0.0, "share_with_under_four_bonds": 0.0}, "largest_force_left_ev_angstrom": 0.108, "quench_ps": 13.8, "structure_from_learned_potential": {"lattice_angstrom": [[10.99, 0.0, 0.0], [0.0, 10.99, 0.0], [0.0, 0.0, 31.026]], "sites_fractional": [["Si", 0.0094, 0.024, 0.4407], ["Si", 0.236, 0.2085, 0.4458], ["Si", 0.023, 0.5068, 0.4469], ["Si", 0.2069, 0.7369, 0.4508], ["Si", 0.5185, 0.0097, 0.4419], ["Si", 0.7262, 0.2257, 0.4408], ["Si", 0.5163, 0.5157, 0.436], ["Si", 0.7265, 0.7068, 0.4459], ["Ge", 0.1343, 0.3681, 0.4031], ["Si", 0.3803, 0.1202, 0.3988], ["Ge", 0.1129, 0.871, 0.4002], ["Si", 0.3701, 0.6412, 0.4037], ["Ge", 0.6269, 0.3742, 0.3958], ["Si", 0.8748, 0.132, 0.3969], ["Ge", 0.6268, 0.862, 0.4015], ["Si", 0.8788, 0.6149, 0.4022], ["Si", 0.0032, 0.255, 0.3548], ["Ge", 0.2494, 0.9954, 0.3551], ["Si", 0.993, 0.7452, 0.3551], ["Ge", 0.2546, 0.5029, 0.3569], ["Si", 0.4966, 0.2476, 0.3536], ["Ge", 0.7508, 0.9963, 0.3549], ["Si", 0.4958, 0.7499, 0.3551], ["Ge", 0.7573, 0.5001, 0.3532], ["Si", 0.1236, 0.1264, 0.3099], ["Si", 0.3764, 0.3736, 0.3099], ["Si", 0.1236, 0.6264, 0.3099], ["Si", 0.3764, 0.8736, 0.3099], ["Si", 0.6236, 0.1264, 0.3099], ["Si", 0.8764, 0.3736, 0.3099], ["Si", 0.6236, 0.6264, 0.3099], ["Si", 0.8764, 0.8736, 0.3099], ["Si", 0.9986, 0.0014, 0.2666], ["Si", 0.2514, 0.2486, 0.2666], ["Si", 0.9986, 0.5014, 0.2666], ["Si", 0.2514, 0.7486, 0.2666], ["Si", 0.4986, 0.0014, 0.2666], ["Si", 0.7514, 0.2486, 0.2666], ["Si", 0.4986, 0.5014, 0.2666], ["Si", 0.7514, 0.7486, 0.2666], ["Ge", 0.1236, 0.3736, 0.2224], ["Si", 0.3764, 0.1264, 0.2224], ["Ge", 0.1236, 0.8736, 0.2224], ["Si", 0.3764, 0.6264, 0.2224], ["Ge", 0.6236, 0.3736, 0.2224], ["Si", 0.8764, 0.1264, 0.2224], ["Ge", 0.6236, 0.8736, 0.2224], ["Si", 0.8764, 0.6264, 0.2224], ["Si", 0.9986, 0.2486, 0.1771], ["Ge", 0.2514, 0.0014, 0.1771], ["Si", 0.9986, 0.7486, 0.1771], ["Ge", 0.2514, 0.5014, 0.1771], ["Si", 0.4986, 0.2486, 0.1771], ["Ge", 0.7514, 0.0014, 0.1771], ["Si", 0.4986, 0.7486, 0.1771], ["Ge", 0.7514, 0.5014, 0.1771], ["Si", 0.1236, 0.1264, 0.1328], ["Si", 0.3764, 0.3736, 0.1328], ["Si", 0.1236, 0.6264, 0.1328], ["Si", 0.3764, 0.8736, 0.1328], ["Si", 0.6236, 0.1264, 0.1328], ["Si", 0.8764, 0.3736, 0.1328], ["Si", 0.6236, 0.6264, 0.1328], ["Si", 0.8764, 0.8736, 0.1328], ["Si", 0.9936, 0.002, 0.0892], ["Si", 0.2505, 0.2513, 0.0886], ["Si", 0.0004, 0.4983, 0.0888], ["Si", 0.2537, 0.7518, 0.0915], ["Si", 0.4982, 0.9997, 0.091], ["Si", 0.7515, 0.2498, 0.0856], ["Si", 0.504, 0.4963, 0.0884], ["Si", 0.7534, 0.7513, 0.0897], ["Ge", 0.1225, 0.3724, 0.042], ["Si", 0.38, 0.1249, 0.047], ["Ge", 0.1219, 0.8714, 0.0484], ["Si", 0.3845, 0.6343, 0.0493], ["Ge", 0.6216, 0.3715, 0.0374], ["Si", 0.8769, 0.1222, 0.0404], ["Ge", 0.6205, 0.8743, 0.0473], ["Si", 0.884, 0.632, 0.0463], ["Si", 0.0169, 0.2298, 0.9964], ["Ge", 0.2298, 0.0172, 0.0048], ["Si", 0.037, 0.7241, 0.0029], ["Ge", 0.256, 0.52, 0.0044], ["Si", 0.5097, 0.2158, 0.9962], ["Ge", 0.7245, 0.0057, 0.9966], ["Si", 0.5167, 0.7372, 0.0019], ["Ge", 0.7427, 0.5342, 0.9982], ["O", 0.1844, 0.9999, 0.7859], ["Hf", 0.2187, 0.6752, 0.8586], ["Mg", 0.4527, 0.7963, 0.7206], ["O", 0.4713, 0.8036, 0.9586], ["Hf", 0.5591, 0.0916, 0.5852], ["Mg", 0.2515, 0.8153, 0.7813], ["Hf", 0.5185, 0.5374, 0.6796], ["O", 0.4033, 0.735, 0.563], ["O", 0.6187, 0.4635, 0.82], ["O", 0.5873, 0.3757, 0.6582], ["O", 0.9493, 0.2663, 0.952], ["O", 0.1799, 0.1952, 0.8799], ["Mg", 0.5206, 0.7876, 0.606], ["O", 0.0835, 0.4976, 0.7294], ["O", 0.7501, 0.1173, 0.687], ["O", 0.9538, 0.8159, 0.57], ["Hf", 0.7839, 0.3403, 0.5473], ["Hf", 0.9064, 0.5321, 0.71], ["Mg", 0.0081, 0.1768, 0.8981], ["O", 0.5557, 0.3937, 0.7433], ["O", 0.6149, 0.1227, 0.9753], ["Mg", 0.7704, 0.1523, 0.8352], ["Hf", 0.5576, 0.1917, 0.8977], ["Mg", 0.2588, 0.97, 0.6462], ["O", 0.8779, 0.4065, 0.6635], ["O", 0.6738, 0.705, 0.8057], ["Hf", 0.2793, 0.1479, 0.5563], ["Hf", 0.4536, 0.471, 0.9089], ["Hf", 0.4961, 0.3277, 0.8019], ["Mg", 0.3636, 0.5783, 0.7659], ["O", 0.928, 0.3014, 0.5854], ["O", 0.119, 0.6183, 0.46], ["O", 0.518, 0.1338, 0.7329], ["O", 0.6855, 0.2467, 0.5896], ["O", 0.2785, 0.7121, 0.7276], ["O", 0.1497, 0.4197, 0.6481], ["Hf", 0.7688, 0.8425, 0.7734], ["O", 0.4344, 0.5164, 0.6175], ["O", 0.8915, 0.0406, 0.6066], ["O", 0.6973, 0.0038, 0.5493], ["O", 0.599, 0.1979, 0.8332], ["O", 0.7818, 0.7374, 0.8929], ["Hf", 0.9262, 0.3706, 0.8135], ["Mg", 0.5148, 0.7331, 0.8359], ["O", 0.9849, 0.7904, 0.9609], ["O", 0.213, 0.8123, 0.4967], ["O", 0.2943, 0.2259, 0.4939], ["O", 0.4277, 0.238, 0.9531], ["O", 0.6216, 0.6011, 0.4639], ["Mg", 0.0015, 0.0083, 0.7896], ["O", 0.5533, 0.872, 0.8717], ["O", 0.3968, 0.0001, 0.5723], ["O", 0.8801, 0.5333, 0.8412], ["Mg", 0.7464, 0.2826, 0.654], ["Mg", 0.9621, 0.696, 0.829], ["Hf", 0.1985, 0.5886, 0.6871], ["O", 0.022, 0.1606, 0.6627], ["Mg", 0.4137, 0.3569, 0.515], ["Mg", 0.1999, 0.3677, 0.7564], ["O", 0.5132, 0.1509, 0.6444], ["O", 0.4589, 0.9577, 0.4844], ["O", 0.2598, 0.9753, 0.9508], ["Mg", 0.618, 0.7603, 0.9214], ["O", 0.5195, 0.6321, 0.7421], ["Mg", 0.5342, 0.3723, 0.5977], ["Hf", 0.7967, 0.887, 0.5892], ["Mg", 0.2843, 0.1503, 0.9283], ["O", 0.549, 0.6148, 0.8885], ["Mg", 0.7866, 0.1102, 0.7487], ["O", 0.1006, 0.3612, 0.8101], ["O", 0.374, 0.1671, 0.8023], ["O", 0.1304, 0.0311, 0.5541], ["O", 0.2549, 0.8446, 0.8795], ["Hf", 0.8126, 0.9236, 0.8898], ["O", 0.124, 0.7071, 0.8053], ["O", 0.228, 0.1354, 0.6219], ["O", 0.3363, 0.4183, 0.7937], ["O", 0.6461, 0.8719, 0.7204], ["O", 0.8764, 0.2797, 0.8681], ["O", 0.1465, 0.2748, 0.5628], ["O", 0.6253, 0.3551, 0.9179], ["Mg", 0.7045, 0.7454, 0.6788], ["O", 0.1377, 0.1475, 0.9823], ["O", 0.9996, 0.6166, 0.6582], ["O", 0.1231, 0.1124, 0.4547], ["O", 0.1384, 0.6253, 0.9856], ["O", 0.4473, 0.2404, 0.5629], ["O", 0.9894, 0.4364, 0.4907], ["O", 0.4301, 0.3258, 0.8694], ["Hf", 0.5811, 0.0233, 0.6852], ["O", 0.6219, 0.4459, 0.5428], ["Hf", 0.7072, 0.6123, 0.5376], ["O", 0.9394, 0.9777, 0.4847], ["O", 0.8392, 0.5153, 0.5624], ["O", 0.6256, 0.6461, 0.9817], ["Mg", 0.4768, 0.2786, 0.6973], ["O", 0.8915, 0.8713, 0.8232], ["O", 0.8982, 0.1778, 0.7914], ["O", 0.7163, 0.0799, 0.8895], ["O", 0.7454, 0.9097, 0.9516], ["O", 0.3467, 0.4881, 0.7027], ["O", 0.6389, 0.1026, 0.4549], ["O", 0.8343, 0.845, 0.6519], ["Hf", 0.935, 0.9956, 0.6728], ["Mg", 0.3999, 0.9047, 0.911], ["Mg", 0.8097, 0.3543, 0.9217], ["Mg", 0.7137, 0.5871, 0.8589], ["O", 0.7034, 0.0075, 0.7947], ["Mg", 0.3663, 0.8703, 0.5255], ["O", 0.9756, 0.996, 0.8983], ["O", 0.3667, 0.4868, 0.9648], ["O", 0.1065, 0.5585, 0.5747], ["O", 0.2865, 0.5142, 0.8817], ["O", 0.0886, 0.9138, 0.6554], ["Mg", 0.5373, 0.0043, 0.8229], ["O", 0.2242, 0.6943, 0.6339], ["O", 0.359, 0.6902, 0.8152], ["O", 0.8312, 0.4302, 0.7593], ["Hf", 0.3027, 0.5952, 0.583], ["O", 0.6804, 0.7305, 0.583], ["O", 0.4125, 0.0742, 0.8865], ["O", 0.0512, 0.7015, 0.8862], ["O", 0.8458, 0.6837, 0.7478], ["Mg", 0.7753, 0.0451, 0.4967], ["Mg", 0.1341, 0.4296, 0.5291], ["Mg", 0.2666, 0.0742, 0.8424], ["O", 0.3901, 0.9585, 0.691], ["Mg", 0.2462, 0.356, 0.8497], ["Hf", 0.6726, 0.5477, 0.7644], ["Mg", 0.0569, 0.8899, 0.5251], ["O", 0.4533, 0.4103, 0.4615], ["O", 0.6107, 0.9415, 0.624], ["Mg", 0.9174, 0.6553, 0.9227], ["O", 0.4211, 0.9162, 0.7784], ["O", 0.7746, 0.7369, 0.4946], ["O", 0.902, 0.9647, 0.7375], ["Mg", 0.051, 0.7589, 0.6218], ["O", 0.8237, 0.5166, 0.9485], ["O", 0.3046, 0.4775, 0.5354], ["O", 0.7795, 0.2407, 0.4914], ["Hf", 0.0017, 0.464, 0.6156], ["Mg", 0.1811, 0.2529, 0.6672], ["O", 0.7091, 0.5704, 0.6958], ["Hf", 0.039, 0.1499, 0.5966], ["O", 0.2759, 0.2281, 0.7187], ["Mg", 0.1016, 0.8681, 0.9154], ["Hf", 0.3434, 0.0686, 0.7498], ["O", 0.5271, 0.7172, 0.6628]]}, "structure_after_r2scan": {"lattice_angstrom": [[10.99, 0.0, 0.0], [0.0, 10.99, 0.0], [0.0, 0.0, 31.026]], "sites_fractional": [["Si", 0.0034, 0.028, 0.4389], ["Si", 0.2306, 0.2104, 0.4437], ["Si", 0.0153, 0.513, 0.4455], ["Si", 0.2021, 0.7406, 0.4501], ["Si", 0.5184, 0.0129, 0.4398], ["Si", 0.7213, 0.2339, 0.4407], ["Si", 0.5223, 0.5198, 0.4388], ["Si", 0.7323, 0.7155, 0.4433], ["Ge", 0.1296, 0.3717, 0.4032], ["Si", 0.3784, 0.1234, 0.3981], ["Ge", 0.1093, 0.8736, 0.3993], ["Si", 0.3693, 0.6413, 0.4065], ["Ge", 0.6222, 0.3795, 0.3948], ["Si", 0.8704, 0.1389, 0.3964], ["Ge", 0.628, 0.8666, 0.4002], ["Si", 0.877, 0.6185, 0.3997], ["Si", 0.0032, 0.256, 0.3541], ["Ge", 0.2491, 0.9964, 0.3546], ["Si", 0.9939, 0.746, 0.3537], ["Ge", 0.2556, 0.5046, 0.3574], ["Si", 0.4963, 0.2485, 0.353], ["Ge", 0.7519, 0.999, 0.3541], ["Si", 0.495, 0.7485, 0.3556], ["Ge", 0.7562, 0.5002, 0.352], ["Si", 0.1236, 0.1264, 0.3099], ["Si", 0.3764, 0.3736, 0.3099], ["Si", 0.1236, 0.6264, 0.3099], ["Si", 0.3764, 0.8736, 0.3099], ["Si", 0.6236, 0.1264, 0.3099], ["Si", 0.8764, 0.3736, 0.3099], ["Si", 0.6236, 0.6264, 0.3099], ["Si", 0.8764, 0.8736, 0.3099], ["Si", 0.9986, 0.0014, 0.2666], ["Si", 0.2514, 0.2486, 0.2666], ["Si", 0.9986, 0.5014, 0.2666], ["Si", 0.2514, 0.7486, 0.2666], ["Si", 0.4986, 0.0014, 0.2666], ["Si", 0.7514, 0.2486, 0.2666], ["Si", 0.4986, 0.5014, 0.2666], ["Si", 0.7514, 0.7486, 0.2666], ["Ge", 0.1236, 0.3736, 0.2224], ["Si", 0.3764, 0.1264, 0.2224], ["Ge", 0.1236, 0.8736, 0.2224], ["Si", 0.3764, 0.6264, 0.2224], ["Ge", 0.6236, 0.3736, 0.2224], ["Si", 0.8764, 0.1264, 0.2224], ["Ge", 0.6236, 0.8736, 0.2224], ["Si", 0.8764, 0.6264, 0.2224], ["Si", 0.9986, 0.2486, 0.1771], ["Ge", 0.2514, 0.0014, 0.1771], ["Si", 0.9986, 0.7486, 0.1771], ["Ge", 0.2514, 0.5014, 0.1771], ["Si", 0.4986, 0.2486, 0.1771], ["Ge", 0.7514, 0.0014, 0.1771], ["Si", 0.4986, 0.7486, 0.1771], ["Ge", 0.7514, 0.5014, 0.1771], ["Si", 0.1236, 0.1264, 0.1328], ["Si", 0.3764, 0.3736, 0.1328], ["Si", 0.1236, 0.6264, 0.1328], ["Si", 0.3764, 0.8736, 0.1328], ["Si", 0.6236, 0.1264, 0.1328], ["Si", 0.8764, 0.3736, 0.1328], ["Si", 0.6236, 0.6264, 0.1328], ["Si", 0.8764, 0.8736, 0.1328], ["Si", 0.9923, 0.0021, 0.0893], ["Si", 0.2477, 0.2527, 0.0886], ["Si", 0.9989, 0.499, 0.089], ["Si", 0.2516, 0.7535, 0.0915], ["Si", 0.4968, 0.0004, 0.0913], ["Si", 0.7485, 0.251, 0.0856], ["Si", 0.5018, 0.4975, 0.0885], ["Si", 0.7519, 0.7527, 0.09], ["Ge", 0.1191, 0.3731, 0.0414], ["Si", 0.3745, 0.1235, 0.0475], ["Ge", 0.1173, 0.8701, 0.0481], ["Si", 0.3803, 0.6342, 0.0495], ["Ge", 0.6163, 0.372, 0.0371], ["Si", 0.8723, 0.1215, 0.0409], ["Ge", 0.618, 0.8745, 0.0473], ["Si", 0.8796, 0.6311, 0.0467], ["Si", 0.0106, 0.2291, 0.9971], ["Ge", 0.2243, 0.0166, 0.0051], ["Si", 0.0299, 0.7229, 0.0029], ["Ge", 0.2505, 0.5221, 0.0049], ["Si", 0.5028, 0.2153, 0.9972], ["Ge", 0.7195, 0.0069, 0.9965], ["Si", 0.5113, 0.7384, 0.0025], ["Ge", 0.7356, 0.5354, 0.9994], ["O", 0.1843, 0.9969, 0.7841], ["Hf", 0.207, 0.6842, 0.8575], ["Mg", 0.4484, 0.806, 0.7189], ["O", 0.4651, 0.8071, 0.9597], ["Hf", 0.5508, 0.1081, 0.5841], ["Mg", 0.2595, 0.8236, 0.7806], ["Hf", 0.5089, 0.5512, 0.6767], ["O", 0.3904, 0.7524, 0.5636], ["O", 0.6006, 0.4653, 0.8218], ["O", 0.5775, 0.3881, 0.6574], ["O", 0.9411, 0.2652, 0.953], ["O", 0.167, 0.1991, 0.8806], ["Mg", 0.5171, 0.7971, 0.6046], ["O", 0.0747, 0.5131, 0.7298], ["O", 0.743, 0.1244, 0.687], ["O", 0.9409, 0.8269, 0.5698], ["Hf", 0.7817, 0.3541, 0.5472], ["Hf", 0.8949, 0.5539, 0.7103], ["Mg", 0.9957, 0.1759, 0.8984], ["O", 0.5418, 0.3954, 0.7444], ["O", 0.6087, 0.1237, 0.9763], ["Mg", 0.7516, 0.169, 0.8347], ["Hf", 0.5429, 0.195, 0.8983], ["Mg", 0.2464, 0.9783, 0.6479], ["O", 0.8682, 0.4213, 0.6654], ["O", 0.6652, 0.704, 0.8038], ["Hf", 0.2708, 0.1589, 0.556], ["Hf", 0.4418, 0.477, 0.9079], ["Hf", 0.4768, 0.3297, 0.8028], ["Mg", 0.3513, 0.5832, 0.7635], ["O", 0.9214, 0.3109, 0.5865], ["O", 0.1132, 0.6225, 0.4586], ["O", 0.508, 0.1434, 0.7326], ["O", 0.6779, 0.2623, 0.5884], ["O", 0.2694, 0.7209, 0.7269], ["O", 0.1419, 0.4303, 0.6479], ["Hf", 0.7535, 0.8471, 0.7731], ["O", 0.4279, 0.5312, 0.6141], ["O", 0.8847, 0.0552, 0.6067], ["O", 0.6911, 0.0209, 0.5489], ["O", 0.5761, 0.1968, 0.8333], ["O", 0.7712, 0.7422, 0.8928], ["Hf", 0.9095, 0.3837, 0.8162], ["Mg", 0.5042, 0.7378, 0.8358], ["O", 0.9747, 0.7866, 0.9608], ["O", 0.2046, 0.8183, 0.4956], ["O", 0.2859, 0.2324, 0.492], ["O", 0.4187, 0.235, 0.9542], ["O", 0.6289, 0.6124, 0.4613], ["Mg", 0.0218, 0.9161, 0.7862], ["O", 0.5486, 0.8762, 0.8719], ["O", 0.394, 0.0176, 0.5668], ["O", 0.8692, 0.5384, 0.8515], ["Mg", 0.7378, 0.2951, 0.6548], ["Mg", 0.9462, 0.697, 0.8339], ["Hf", 0.1887, 0.5979, 0.686], ["O", 0.0158, 0.1719, 0.663], ["Mg", 0.388, 0.3688, 0.514], ["Mg", 0.1826, 0.3733, 0.7569], ["O", 0.5043, 0.1638, 0.644], ["O", 0.4591, 0.9541, 0.4811], ["O", 0.2502, 0.9752, 0.9508], ["Mg", 0.6105, 0.7637, 0.9224], ["O", 0.5058, 0.6401, 0.7405], ["Mg", 0.5318, 0.3897, 0.5952], ["Hf", 0.7869, 0.905, 0.5902], ["Mg", 0.2718, 0.1517, 0.9289], ["O", 0.5366, 0.6223, 0.8883], ["Mg", 0.7806, 0.1156, 0.7499], ["O", 0.0843, 0.3666, 0.8105], ["O", 0.352, 0.1794, 0.8015], ["O", 0.1221, 0.041, 0.5537], ["O", 0.2489, 0.8415, 0.8821], ["Hf", 0.7955, 0.9293, 0.8876], ["O", 0.1037, 0.7508, 0.8053], ["O", 0.2213, 0.1434, 0.6214], ["O", 0.3208, 0.4264, 0.7929], ["O", 0.6318, 0.8855, 0.7212], ["O", 0.8687, 0.2798, 0.8694], ["O", 0.1397, 0.2877, 0.562], ["O", 0.6125, 0.3588, 0.9168], ["Mg", 0.7058, 0.7555, 0.6837], ["O", 0.1307, 0.1463, 0.9827], ["O", 0.992, 0.6301, 0.658], ["O", 0.1201, 0.1129, 0.4525], ["O", 0.1334, 0.6264, 0.9857], ["O", 0.4358, 0.2596, 0.5626], ["O", 0.9735, 0.4492, 0.49], ["O", 0.4126, 0.33, 0.87], ["Hf", 0.5729, 0.0352, 0.6842], ["O", 0.6353, 0.471, 0.5445], ["Hf", 0.7277, 0.6292, 0.5375], ["O", 0.9342, 0.9857, 0.4834], ["O", 0.85, 0.5279, 0.5666], ["O", 0.6199, 0.6482, 0.982], ["Mg", 0.4633, 0.2891, 0.6964], ["O", 0.8772, 0.8606, 0.8228], ["O", 0.8327, 0.2425, 0.7858], ["O", 0.7028, 0.0891, 0.8895], ["O", 0.7347, 0.9139, 0.9502], ["O", 0.3397, 0.4983, 0.6998], ["O", 0.6355, 0.1092, 0.4536], ["O", 0.8205, 0.864, 0.6524], ["Hf", 0.926, 0.0086, 0.6744], ["Mg", 0.3922, 0.9083, 0.9123], ["Mg", 0.7992, 0.354, 0.9224], ["Mg", 0.6991, 0.5902, 0.8594], ["O", 0.7018, 0.0138, 0.7976], ["Mg", 0.3593, 0.8815, 0.5234], ["O", 0.9616, 0.9943, 0.8974], ["O", 0.3569, 0.4889, 0.9637], ["O", 0.0978, 0.5716, 0.5758], ["O", 0.2759, 0.524, 0.8803], ["O", 0.0773, 0.9239, 0.6556], ["Mg", 0.5316, 0.0086, 0.8243], ["O", 0.2166, 0.7062, 0.6333], ["O", 0.3465, 0.6942, 0.8137], ["O", 0.8282, 0.4848, 0.7662], ["Hf", 0.2927, 0.6099, 0.5813], ["O", 0.6758, 0.7473, 0.5791], ["O", 0.3982, 0.0761, 0.886], ["O", 0.0439, 0.6991, 0.8869], ["O", 0.8413, 0.7269, 0.7344], ["Mg", 0.7716, 0.0546, 0.4963], ["Mg", 0.1176, 0.4458, 0.5297], ["Mg", 0.2534, 0.0832, 0.8416], ["O", 0.3802, 0.9672, 0.6909], ["Mg", 0.2304, 0.3621, 0.8501], ["Hf", 0.6479, 0.5412, 0.7643], ["Mg", 0.0476, 0.8989, 0.5248], ["O", 0.4876, 0.4142, 0.4705], ["O", 0.5998, 0.9566, 0.6223], ["Mg", 0.9045, 0.651, 0.9216], ["O", 0.4198, 0.9253, 0.779], ["O", 0.7889, 0.7456, 0.4908], ["O", 0.9029, 0.9789, 0.7398], ["Mg", 0.0422, 0.7703, 0.6213], ["O", 0.8135, 0.5153, 0.9496], ["O", 0.2876, 0.4997, 0.5307], ["O", 0.7734, 0.2513, 0.4913], ["Hf", 0.9901, 0.4773, 0.6166], ["Mg", 0.1749, 0.2637, 0.6666], ["O", 0.6974, 0.5754, 0.6976], ["Hf", 0.0325, 0.1606, 0.5971], ["O", 0.268, 0.2364, 0.7182], ["Mg", 0.0896, 0.8687, 0.9172], ["Hf", 0.3358, 0.0767, 0.7491], ["O", 0.5277, 0.7297, 0.6616]]}, "definitions": "The barrier for holes is the channel's valence edge less the insulator's, and that for electrons is the insulator's conduction edge less the channel's. By our own rule, the glass's valence edge passes over one filled level for every 20 anions, which in oxides usually puts it 0.2 to 0.7 eV under the highest, and with nitrogen can put it further. Its conduction edge passes over up to as many empty levels that are spread over fewer than ten atoms.", "run_times": ["r²SCAN and HSE06 on the channel's crystal in our DFT code (8 atoms): 120 s on 16 vCPUs (Intel Xeon).", "melt, quench and vibrations of the glass with PET-MAD, 6 runs (113 atoms): 3,678 to 3,972 s each on 4 vCPUs (AMD EPYC).", "r²SCAN relaxation of the glass in our DFT code, 6 runs (113 atoms): 161 to 482 s each on 16 vCPUs (AMD EPYC, Intel Xeon).", "levels of the glass in our DFT code, once with HSE06 and twice with dielectric-dependent PBE0, 6 runs (113 atoms): 420 to 601 s each on 16 vCPUs (AMD EPYC).", "melt and quench of the insulator on the channel with PET-MAD, 10 runs (236 atoms): 1,107 to 2,541 s each on 16 vCPUs (AMD EPYC).", "r²SCAN relaxation of the stack in our DFT code, 10 runs (236 atoms): 178 to 485 s each on 16 vCPUs (AMD EPYC, Intel Xeon)."]}